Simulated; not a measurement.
{"film": "Rh", "face": "Rh(111)", "precursor": "Rh(EtCp)(chd)", "co_reactants": ["chd"], "abbreviations": {"EtCpH": "1-ethylcyclopentadiene, C7H10", "EtCp": "ethylcyclopentadienyl, C7H9", "chd": "1,3-cyclohexadiene, C6H8", "C6H6": "benzene, C6H6"}, "about": "A calculated cycle of thermal atomic layer deposition (ALD), in growth on one face of the film itself, so it says nothing of nucleation on another material. Its values are calculated, and use a measurement only where they say so. The precursor and the process may never have been tried, and volatility wasn't calculated. * marks an adsorbed species, (g) a gas and (s) a solid. Formulas show which atoms are joined, and no multiple bonds.", "caveat": "In rev-vdW-DF2's tests of this slab with Cl, CO and an adatom, a finer k-mesh than the energies' moved an energy of adsorption by up to 0.01 eV (0.6%), a wider cell (where the site was the same) by 0.04 eV (2.1%), and more held layers by 0.06 eV (3.0%), where the percentages are of those energies' mean size. The clean slab has no moment in rev-vdW-DF2, but r²SCAN+rVV10 has a magnetic state that is 3 meV an atom lower, which isn't used.", "series": ["Thermal ALD on Rh(111) with chd, in which the metal's precursor changes", "Thermal ALD on Rh(111) from Rh(EtCp)(chd), in which the co-reactant changes", "Thermal ALD from Rh(EtCp)(chd) and chd, in which the film or its face changes"], "conditions": "Rh(EtCp)(chd) at 10 Pa for 2 s, then chd at 100 Pa for 10 s, each followed by 5 s in vacuum.", "method": {"slab": "The slab was cut from the crystal at rev-vdW-DF2's lattice (a = 3.811 Å), and is 6.6 Å thick, with its lowest 50% of atoms held.", "dft": "Plane-wave PAW DFT in our DFT code. Each adsorbed fragment and each step was calculated alone on a slab about 11 to 14 Å wide. Learned potentials proposed poses and paths, and rev-vdW-DF2 gave the structures and the adsorbates' harmonic vibrations. r²SCAN+rVV10, optB88-vdW and RPBE are single points on those. optB88-vdW is close kin to rev-vdW-DF2, so their agreement shows little. RPBE has no dispersion, and can leave a molecule unbound on those structures, which acts as a false barrier to its landing, so its kinetics means little for bulky precursors.", "network": "The steps were listed by rule: the loss of each ligand, the scissions of small fragments, chosen transfers of H and of ligands, and the ways to volatile products. A step outside that list may be faster. A metal complex or silane that any of our cycles doses is taken only in the pose in which it lands, even where a step makes it on the face. Some have a form that is lower by 0.2 to about 2 eV, so such a step can be far too slow. A larger ligand breaks down only by the one or two routes that a rough search with the learned potential PET-MAD found easiest, and takes H in one order. That choice matters: for one Ru precursor, adding other cycles' carbon fragments cut the growth 7 to 600 times, and the precursor's own deposition thousands of times.", "rates": "Harmonic transition-state theory, on the adsorbates' own modes less a saddle's lowest, with those under 50 cm⁻¹ raised to that, and ideal gases with their full entropy. There's no tunnelling, and equivalent paths count once. Diffusion and a molecule's landing in its adsorbed state are assumed to have no barrier. An atom joins or leaves a solid, with no barrier, as a bare adatom. On a flat face a lone one usually lies well above the solid, so the last ligand may leave more easily at a real step or island. A metal atom can also do so with one of the face's O, as at a kink, and in a further run with one halogen. Either can give etching, which may or may not be real. Where DFT's layers of a compound film's own elements, or of Al or Zn, gather into islands, atoms also pass straight between those and the solids, which can speed etching as well as growth, though a step's values are a lone adatom's. Other atoms first have to leave theirs.", "simulation": "Our own mean-field rate equations, with 15 sites a nm² and nothing fitted to measurements, ran from the clean face for up to 100 cycles. Residues can go on building up for thousands, so even a growth that isn't marked as still changing may later fall, or stop. By-products never return, one with a metal, Si or B but no C or H leaves no faster than its vapour pressure in that functional allows (where it isn't also a reactant, and the calculated solids and 100 Pa of O2 can make it up; RPBE's is often many powers of ten above the others', and can give false etching), and the face keeps its structure. In a cycle, residues stay on top and block the face, and a solid that their chemical potentials favour is only noted. The precursor was also run by itself, on the steps that all its cycles on this face share, and once more with its metal's carbides, nitrides, oxides and phosphides free to grow and one atomic layer of the film within reach. Any carbon of its own can also become graphite, with no barrier, in a third such run, and in no other. In those three its own O, and its N except on a nitride, are crowded as its other fragments are. No other solid has a surface of its own, so the model can miss the growth of an oxide that ends a real window. The cycles ended sooner only where they repeated exactly, or were very slow to integrate. Any others are marked as still changing if their deposit varied by over 5% plus 0.005 atoms a nm² in the last 30, unless they swing. A swing's mean can depend on the time steps. Bare foreign adatoms that are under 1e-20 a site name no solid, unless the face also holds islands of them, or bare carbon chains.", "crowding": "A fragment's binding weakens as in DFT's layers of it, or of one with the same two or more atoms other than H, and steeply beyond the densest, which a small cell can make too sharp for a large ligand. Any other, and NH3, is raised by the layer's spreading pressure times its van der Waals footprint, and if it's volatile by at most its binding. Any attraction in DFT's layers is left out, unless single atoms gather into islands. A gas with a calculated vapour pressure counts as volatile above 1e-4 Pa, a sharp switch that can itself start or stop the growth. Only this cycle's own layers lend their curves, so another cycle on this face may crowd the same fragment differently. A molecule that may lie on top of the layer takes almost no room, so one that evaporates slowly can pile up past a layer. A metal complex's saddle is raised as its reactants are, and any other by the mean of its two sides. There are no hydrogen bonds between unlike species, so NH3 and H2O are hindered too much. In 5678 of our rev-vdW-DF2 calculations of a fragment or a saddle in a layer of another, made after this rule was chosen, the mean rise was 0.52 eV, and 0.80 eV by this rule, whose mean error was 0.50 eV (77% of the rises' mean size). 40% of those layers were of O, CO, Cl or F, and 75% on pure metals. A full layer can jam, since a step's products need their whole size in it, which can give a false lack of growth. Growth can be very sensitive to those sizes: making one residue 7% smaller cut one cycle's a hundredfold, and giving fragments that differ only in H their own sizes, in place of one, moved some onsets by over 200 K, in several functionals alike. The model also assumes that H crowds only H, that bare metal atoms crowd only each other, that a co-reactant's own O, N, halogen, Si, B, Al or Zn species crowd only each other (but for O beside a halide or oxide precursor), and that all the rest crowd each other. In DFT's layers those groups do crowd each other. The assumption stands in for a real layer's defects and for reactions on top of it, so the groups' amounts can add up to more than a real face holds. One further run has a single group. Where a layer was calculated in two cells, and its lone fragment binds more strongly in the wider one than in the narrower, that gain is left out, as is any smaller repulsion."}, "checks_against_measurements": ["This model missed our pass mark against published processes (70% of each outcome right, and temperatures within 50 K, better than guessing their median and 75% in order). So did an earlier version, whose cases guided its changes. It ran at its own doses, on flat faces, and is fitted to no case, but wasn't built blind to any. Growth counted, self-limited or not, at any temperature that the paper tried, unless one foreign solid stayed favoured. The figures are rev-vdW-DF2's. Its new cases are too few for a pass. Of 6 processes that grew the metal, it grew it in 3, but all of those are just old cases with one more dose. In 6 that grew an oxide or a nitride, it grew no metal, but nothing else either. For 7 precursors, its temperatures of decomposition were a mean 219 K from the published ones (42% of the absolute temperature; +162 K with its sign), or 120 K (23%; +40 K) if their carbon can become graphite, against 85 K for guessing their median. Many of the published ones are only upper bounds, and one is disputed. On the old cases, which are no test of the changes, it grew the metal in 19 of the 24 that did (RPBE in 4, and rev-vdW-DF2 in 2 if every adsorbate crowds every other), and wrongly in 3 of the 11 that didn't. It was off by 78 K (16%; +58 K) in 18 lowest reported temperatures of growth, against 47 K for guessing, and by 267 K (50%; +255 K) in 8 of decomposition, or 126 K (24%; +37 K) with graphite, against 86 K. Temperatures outside 50 to 650 °C count as those ends, and without graphite 9 of the 15 precursors didn't decompose below 650 °C. Most of the processes that grew the metal burn the ligands of Ru, Rh or Ir, and none confirms the model's growth from a chloride, or of a silicide or an aluminide.", "Against the tabulated enthalpies of 26 whole reactions of 12 precursors (halides, carbonyls and RuO₄), for each molecule of precursor, the mean absolute error was 1.57 eV (47% of the mean size) in rev-vdW-DF2, 1.59 (47%) in r²SCAN+rVV10, 1.94 (57%) in optB88-vdW and 1.76 (52%) in RPBE. Every one was too far uphill in every method, so the methods' spread doesn't show this error. VASP repeated three of them in all but RPBE, and was a further 0.05 to 0.36 eV uphill (2% to 13% of the error). In rev-vdW-DF2, 93 differences between them of over 0.3 eV (5.1 on average) were 15% off, and 95% had the right sign. So rev-vdW-DF2 missed our pass mark (0.5 eV and 15%). For 3 that burn two precursors' ligands, the mean absolute error was 5.53 eV (8.9% of the mean size) in rev-vdW-DF2, 4.46 (7.1%) in r²SCAN+rVV10, 5.67 (9.1%) in optB88-vdW and 4.88 (7.8%) in RPBE. So rev-vdW-DF2 missed our pass mark (the same).", "Against 15 barriers of small molecules on Ru, Rh, Ir and NiAl, derived from measurements (three are those of functionals that match molecular beams, one of them RPBE), the mean absolute error was 0.41 eV (46% of the mean size) in rev-vdW-DF2, 0.50 (55%) in r²SCAN+rVV10, 0.35 (39%) in optB88-vdW and 0.16 (18%) in RPBE. On average rev-vdW-DF2 put the 7 from the gas 0.56 eV (77%) too low, the 5 splittings on the surface 0.29 eV (31%) too low and the 3 recombinations 0.28 eV (22%) too high. In rev-vdW-DF2, 29 differences between them of over 0.2 eV (0.87 on average) were 58% off, and 86% had the right sign. So rev-vdW-DF2 missed our pass mark (0.2 eV and 25%, with differences under 50% off and 85% right in sign). RPBE met it. Trends between faces are barely tested. No measured case had a halogen, a precursor or a large ligand, or was on Mo or a silicide.", "Against 9 binding energies of H, O and small molecules on Ru, Rh and Ir, derived from measurements, the mean absolute error was 0.33 eV (29% of the mean size) in rev-vdW-DF2, 0.49 (43%) in r²SCAN+rVV10, 0.33 (29%) in optB88-vdW and 0.29 (25%) in RPBE. In rev-vdW-DF2, all of them were too strong. RPBE's error is mostly that of NH₃ and two alkanes, which it binds too weakly or not at all. In rev-vdW-DF2, 7 differences between them of over 0.2 eV (0.61 on average) were 25% off, and 100% had the right sign. So rev-vdW-DF2 missed our pass mark (0.2 eV and 25%, with differences under 50% off and 85% right in sign). Trends between faces are barely tested. No measured case had a halogen, a precursor or a large ligand, or was on Mo or a compound."], "this_network": {"fragments": 75, "steps": {"with a saddle": 94, "with an estimated top": 2}, "layers": 8}, "how_steps_are_given": "Each functional's list is the reaction energy and the barrier (electronic, in eV), and log10 of the rate constant per second at 200, 300 and 400 °C. All are for the bare face, and count from reactants that lie apart, so crowding changes them. A rate is the constant times each reactant's coverage, and a landing's is for one site at its dose's pressure. The bonds and the prefactor are rev-vdW-DF2's, and the prefactor goes with the electronic barrier at 300 °C. The lists of fastest steps rank only scissions, chosen transfers and desorption, and not additions or most other reverse steps, which may be faster.", "cycle": {"simulation": "rev-vdW-DF2's at 400 °C", "outcome": "no growth of Rh, with solid C favoured", "route": "A closed route for one unit of film, which doesn't run at any useful rate. It's pieced together from the commonest steps in any of that simulation's cycles, with a preference for taking up a co-reactant and for ordinary by-products.", "net": {"reaction": "Rh(EtCp)(chd)(g) + 2 chd(g) → Rh(s) + 3 C6H6(g) + 7/2 C2H2(g) + 4 H2(g)", "electronic energy, and free energy at 200, 300 and 400 °C with each gas at 1 bar, in eV": {"rev-vdW-DF2": [8.03, 1.78, 0.72, -0.36], "r²SCAN+rVV10": [8.8, 2.54, 1.48, 0.4], "optB88-vdW": [7.61, 1.36, 0.3, -0.78], "RPBE": [6.9, 0.64, -0.42, -1.5]}, "agreement": "The functionals disagree on the sign at 300 °C, where they differ by up to 1.90 eV, or 260% of its mean size.", "by_other_methods": {"about": "Enthalpy at 298 K, partly from measurement. The gases and the solid's free atoms are in each method, in Gaussians, with rev-vdW-DF2's vibrations. The atoms condense by their elements' measured enthalpies of sublimation (CRC Handbook, 2000), and a compound forms from its elements in rev-vdW-DF2. It has no spin–orbit coupling, whose lowering of a heavy atom would put deposition further downhill. No rate or simulation uses it. Against the tabulated enthalpies of 12 reductions of gaseous halides and oxides by H₂, the mean absolute error was 0.46 eV (20% of the mean size) in ωB97M-V, 0.55 (23%) in ωB97M(2) and 0.35 (15%) in CCSD(T). So ωB97M-V missed our pass mark (0.5 eV and 15%). On the 26 reactions by which the slabs' methods were checked, the mean absolute error was 0.72 eV (21% of the mean size) in ωB97M-V, 0.85 (25%) in ωB97M(2) and 0.32 (9.4%) in CCSD(T). On the 3 that burn ligands, the mean absolute error was 1.68 eV (2.7% of the mean size) in ωB97M-V, 1.68 (2.7%) in ωB97M(2) and 0.32 (2.1%) in CCSD(T) (on the 1 that gave a value). No scored case had Rh or Ir.", "enthalpy_at_25_°C_eV": {"CCSD(T)": 6.95, "ωB97M-V": 6.68, "ωB97M(2)": 7.32}}}, "doses": [{"dose": "Rh(EtCp)(chd)", "sum": "Rh(EtCp)(chd)(g) → Rh(s) + C6H6(g) + CCHCHC(C)CHC* + 4 H2(g)", "steps": [{"step": "Rh(EtCp)(chd)(g) → Rh(EtCp)(chd)*", "rev-vdW-DF2": [-1.5, 0.0, 3.7, 3.6, 3.6], "r²SCAN+rVV10": [-1.91, 0.0, 3.7, 3.6, 3.6], "optB88-vdW": [-1.52, 0.0, 3.7, 3.6, 3.6], "RPBE": [0.54, 0.54, -6.9, -5.8, -5.0]}, {"step": "Rh(EtCp)(chd)* → Rh(cyclo[C(CHCH3)CHCHCHCH])(chd)* + H*", "rev-vdW-DF2": [-2.14, 0.36, 10.4, 10.8, 11.2], "r²SCAN+rVV10": [-2.43, 0.32, 10.8, 11.2, 11.5], "optB88-vdW": [-2.07, 0.45, 9.4, 10.1, 10.5], "RPBE": [-0.86, 0.55, 8.3, 9.1, 9.7], "bonds_at_the_saddle": "C–H 1.43 Å", "log10_prefactor": 14.0}, {"step": "Rh(cyclo[C(CHCH3)CHCHCHCH])(chd)* → Rh(chd)* + cyclo[C(CHCH3)CHCHCHCH]*", "rev-vdW-DF2": [-0.38, 6.9, 8.1, 8.9], "r²SCAN+rVV10": [-0.34, 0.6, 6.9, 8.1, 8.9], "optB88-vdW": [-0.37, 0.62, 6.8, 8.0, 8.8], "RPBE": [-1.04, 0.57, 7.3, 8.4, 9.1], "bonds_at_the_saddle": "Rh–C 3.06 Å", "log10_prefactor": 13.4}, {"step": "Rh(chd)* → Rh(cyclo[CH2CHCHCHCHCH])* + H*", "rev-vdW-DF2": [-0.45, 0.58, 6.8, 7.7, 8.3], "r²SCAN+rVV10": [-0.64, 0.51, 7.5, 8.3, 8.8], "optB88-vdW": [-0.33, 0.63, 6.2, 7.2, 7.9], "RPBE": [0.3, 1.04, 1.8, 3.5, 4.8], "bonds_at_the_saddle": "C–H 1.18 Å", "log10_prefactor": 12.7}, {"step": "Rh(cyclo[CH2CHCHCHCHCH])* → Rh* + cyclo[CH2CHCHCHCHCH]*", "note": "Its top is the highest of several saddles.", "rev-vdW-DF2": [-0.04, 0.8, 4.4, 5.8, 6.9], "r²SCAN+rVV10": [-0.05, 0.88, 3.5, 5.1, 6.2], "optB88-vdW": [-0.01, 0.79, 4.4, 5.9, 6.9], "RPBE": [0.1, 0.73, 5.1, 6.4, 7.3], "bonds_at_the_saddle": "Rh–C 2.10 Å", "log10_prefactor": 12.8}, {"step": "cyclo[C(CHCH3)CHCHCHCH]* → cyclo[C(CHCH2)CHCHCHCH]* + H*", "rev-vdW-DF2": [-0.15, 0.6, 7.4, 8.3, 9.0], "r²SCAN+rVV10": [-0.24, 0.57, 7.7, 8.6, 9.2], "optB88-vdW": [-0.04, 0.71, 6.2, 7.4, 8.2], "RPBE": [0.04, 0.75, 5.9, 7.1, 7.9], "bonds_at_the_saddle": "C–H 1.34 Å", "log10_prefactor": 13.6}, {"step": "cyclo[C(CHCH2)CHCHCHCH]* → cyclo[C(CHCH)CHCHCHCH]* + H*", "rev-vdW-DF2": [0.0, 0.54, 8.7, 9.5, 10.0], "r²SCAN+rVV10": [-0.07, 0.51, 9.0, 9.7, 10.2], "optB88-vdW": [0.11, 0.64, 7.6, 8.5, 9.2], "RPBE": [0.12, 0.66, 7.4, 8.4, 9.1], "bonds_at_the_saddle": "C–H 1.61 Å", "log10_prefactor": 14.2}, {"step": "cyclo[C(CHCH)CHCHCHCH]* → cyclo[C(CHC)CHCHCHCH]* + H*", "rev-vdW-DF2": [0.0, 0.55, 8.5, 9.3, 9.9], "r²SCAN+rVV10": [-0.05, 0.56, 8.4, 9.3, 9.9], "optB88-vdW": [0.05, 0.62, 7.8, 8.8, 9.4], "RPBE": [0.02, 0.59, 8.0, 9.0, 9.6], "bonds_at_the_saddle": "C–H 1.59 Å", "log10_prefactor": 14.2}, {"step": "cyclo[C(CHC)CHCHCHCH]* → CHCHCHC(CH)CHC*", "rev-vdW-DF2": [0.55, 1.17, 0.9, 3.0, 4.5], "r²SCAN+rVV10": [0.51, 1.19, 0.7, 2.8, 4.3], "optB88-vdW": [0.66, 1.26, -0.1, 2.2, 3.8], "RPBE": [0.67, 1.26, -0.1, 2.2, 3.8], "bonds_at_the_saddle": "C–C 1.99 Å", "log10_prefactor": 13.3}, {"step": "CHCHCHC(CH)CHC* → CCHCHC(CH)CHC* + H*", "rev-vdW-DF2": [-0.14, 0.44, 9.7, 10.4, 10.8], "r²SCAN+rVV10": [-0.21, 0.41, 10.0, 10.6, 11.0], "optB88-vdW": [-0.07, 0.51, 9.0, 9.8, 10.3], "RPBE": [-0.1, 0.49, 9.2, 9.9, 10.5], "bonds_at_the_saddle": "C–H 1.59 Å", "log10_prefactor": 14.2}, {"step": "cyclo[CH2CHCHCHCHCH]* → C6H6* + H*", "rev-vdW-DF2": [-0.6, 0.34, 10.4, 10.8, 11.2], "r²SCAN+rVV10": [-0.66, 0.33, 10.4, 10.9, 11.2], "optB88-vdW": [-0.53, 0.43, 9.5, 10.1, 10.5], "RPBE": [-0.47, 0.44, 9.3, 10.0, 10.4], "bonds_at_the_saddle": "C–H 1.51 Å", "log10_prefactor": 13.8}, {"step": "CCHCHC(CH)CHC* → CCHCHC(C)CHC* + H*", "rev-vdW-DF2": [-0.15, 0.42, 10.3, 10.9, 11.3], "r²SCAN+rVV10": [-0.17, 0.44, 10.0, 10.7, 11.1], "optB88-vdW": [-0.15, 0.42, 10.2, 10.8, 11.3], "RPBE": [-0.29, 0.3, 11.5, 11.9, 12.2], "bonds_at_the_saddle": "C–H 1.59 Å", "log10_prefactor": 14.6}, {"step": "C6H6* → C6H6(g)", "rev-vdW-DF2": [2.39, 2.39, -7.8, -3.4, -0.4], "r²SCAN+rVV10": [2.81, 2.81, -12.3, -7.1, -3.5], "optB88-vdW": [2.21, 2.21, -5.9, -1.8, 1.0], "RPBE": [11.1, 12.2, 13.0], "log10_prefactor": 17.6}, {"step": "2 H* → H2*, with no saddle by assumption", "times": "4", "note": "Many starts of H2* fell apart as they relaxed on the learned potential PET-MAD, so the simulation lets it split and rejoin with no saddle, beside any path that has one. DFT didn't test that.", "reaction_energy_eV": {"rev-vdW-DF2": 0.57, "r²SCAN+rVV10": 0.62, "optB88-vdW": 0.53, "RPBE": 0.53}}, {"step": "H2* → H2(g)", "times": "4", "rev-vdW-DF2": [0.47, 0.47, 9.4, 10.2, 10.7], "r²SCAN+rVV10": [0.65, 0.65, 7.4, 8.6, 9.3], "optB88-vdW": [0.39, 0.39, 10.3, 10.9, 11.3], "RPBE": [0.22, 0.22, 12.0, 12.3, 12.6], "log10_prefactor": 14.3}, {"step": "Rh* → Rh(s)", "reaction_energy_eV": {"rev-vdW-DF2": -1.55, "r²SCAN+rVV10": -1.62, "optB88-vdW": -1.47, "RPBE": -1.36}}]}, {"dose": "chd", "sum": "2 chd(g) + CCHCHC(C)CHC* → 2 C6H6(g) + 7/2 C2H2(g)", "steps": [{"step": "chd(g) → chd*", "times": "2", "rev-vdW-DF2": [-2.4, 0.0, 5.0, 4.9, 4.9], "r²SCAN+rVV10": [-2.81, 0.0, 5.0, 4.9, 4.9], "optB88-vdW": [-2.3, 0.0, 5.0, 4.9, 4.9], "RPBE": [-0.7, 0.0, 5.0, 4.9, 4.9]}, {"step": "chd* → cyclo[CH2CHCHCHCHCH]* + H*", "times": "2", "rev-vdW-DF2": [-0.62, 0.29, 10.2, 10.7, 11.1], "r²SCAN+rVV10": [-0.73, 0.28, 10.3, 10.8, 11.1], "optB88-vdW": [-0.52, 0.32, 9.9, 10.4, 10.8], "RPBE": [-0.45, 0.31, 10.0, 10.5, 10.9], "bonds_at_the_saddle": "C–H 1.14 Å", "log10_prefactor": 13.3}, {"step": "cyclo[CH2CHCHCHCHCH]* → C6H6* + H*", "times": "2", "values": "as above"}, {"step": "CCHCHC(C)CHC* → CCHCHCCHC* + C*", "rev-vdW-DF2": [0.17, 1.19, 0.7, 2.9, 4.4], "r²SCAN+rVV10": [-0.02, 1.19, 0.7, 2.8, 4.4], "optB88-vdW": [0.27, 1.19, 0.7, 2.9, 4.4], "RPBE": [0.36, 1.22, 0.4, 2.6, 4.1], "bonds_at_the_saddle": "C–C 2.33 Å", "log10_prefactor": 13.3}, {"step": "C6H6* → C6H6(g)", "times": "2", "values": "as above"}, {"step": "CCHCHCCHC* → CCHCHC* + CHC*", "rev-vdW-DF2": [0.28, 1.46, -1.2, 1.5, 3.3], "r²SCAN+rVV10": [0.19, 1.47, -1.3, 1.4, 3.2], "optB88-vdW": [0.33, 1.51, -1.7, 1.0, 2.9], "RPBE": [0.28, 1.5, -1.6, 1.1, 3.0], "bonds_at_the_saddle": "C–C 1.95 Å", "log10_prefactor": 14.3}, {"step": "CCHCHC* → CHCHC* + C*", "rev-vdW-DF2": [0.54, 1.53, -2.7, 0.0, 2.0], "r²SCAN+rVV10": [0.39, 1.54, -2.8, 0.0, 1.9], "optB88-vdW": [0.56, 1.56, -3.1, -0.3, 1.7], "RPBE": [0.59, 1.58, -3.3, -0.4, 1.6], "bonds_at_the_saddle": "C–C 2.08 Å", "log10_prefactor": 13.5}, {"step": "CHCHC* → CCHC* + H*", "rev-vdW-DF2": [0.23, 0.75, 6.4, 7.6, 8.4], "r²SCAN+rVV10": [0.19, 0.75, 6.4, 7.6, 8.4], "optB88-vdW": [0.32, 0.84, 5.5, 6.8, 7.8], "RPBE": [0.29, 0.81, 5.8, 7.1, 8.0], "bonds_at_the_saddle": "C–H 1.63 Å", "log10_prefactor": 14.2}, {"step": "CCHC* → CHC* + C*", "rev-vdW-DF2": [-0.02, 1.13, 2.1, 4.2, 5.6], "r²SCAN+rVV10": [-0.18, 1.13, 2.2, 4.2, 5.6], "optB88-vdW": [0.04, 1.13, 2.2, 4.2, 5.6], "RPBE": [0.07, 1.18, 1.6, 3.7, 5.2], "bonds_at_the_saddle": "C–C 2.15 Å", "log10_prefactor": 14.1}, {"step": "CHC* + H* → C2H2*", "times": "2", "rev-vdW-DF2": [-0.27, 0.7, 6.0, 7.3, 8.3], "r²SCAN+rVV10": [-0.17, 0.75, 5.4, 6.8, 7.8], "optB88-vdW": [-0.4, 0.7, 6.0, 7.3, 8.3], "RPBE": [-0.39, 0.7, 6.0, 7.3, 8.2], "bonds_at_the_saddle": "C–H 1.61 Å", "log10_prefactor": 13.5}, {"step": "C* + H* → CH*", "times": "3", "rev-vdW-DF2": [-0.28, 0.74, 5.5, 6.9, 7.8], "r²SCAN+rVV10": [-0.17, 0.82, 4.7, 6.2, 7.3], "optB88-vdW": [-0.35, 0.74, 5.5, 6.9, 7.9], "RPBE": [-0.37, 0.73, 5.6, 7.0, 8.0], "bonds_at_the_saddle": "C–H 1.61 Å", "log10_prefactor": 13.4}, {"step": "2 CH* → C2H2*", "times": "3/2", "rev-vdW-DF2": [0.46, 1.14, 0.6, 2.8, 4.3], "r²SCAN+rVV10": [0.57, 1.21, -0.1, 2.1, 3.7], "optB88-vdW": [0.4, 1.13, 0.7, 2.9, 4.4], "RPBE": [0.4, 1.13, 0.8, 2.9, 4.4], "bonds_at_the_saddle": "C–C 2.31 Å", "log10_prefactor": 12.8}, {"step": "C2H2* → C2H2(g)", "times": "7/2", "rev-vdW-DF2": [2.86, 2.86, -13.0, -7.8, -4.2], "r²SCAN+rVV10": [3.15, 3.15, -16.1, -10.4, -6.4], "optB88-vdW": [2.71, 2.71, -11.5, -6.6, -3.1], "RPBE": [2.1, 2.1, -5.0, -1.2, 1.5], "log10_prefactor": 17.3}]}]}, "competing_reactions": {"fastest_steps_of_each_reactant_and_ligand": {"Rh(EtCp)(chd)*": [{"step": "Rh(EtCp)(chd)* → Rh(cyclo[C(CHCH3)CHCHCHCH])(chd)* + H*", "values": "as above"}, {"step": "Rh(EtCp)(chd)* → Rh(chd)* + (EtCp)*", "note": "Its top isn't a converged saddle, but is held where a learned potential's was.", "rev-vdW-DF2": [-2.06, 0.37, 9.2, 9.7, 10.2], "r²SCAN+rVV10": [-2.21, 0.36, 9.2, 9.8, 10.2], "optB88-vdW": [-2.06, 0.36, 9.2, 9.8, 10.2], "RPBE": [-1.63, 0.64, 6.2, 7.3, 8.1], "log10_prefactor": 13.0}, {"step": "Rh(EtCp)(chd)* → Rh(cyclo[CH2CHCHCHCHCH])(EtCp)* + H*", "rev-vdW-DF2": [-2.26, 0.77, 6.1, 7.3, 8.2], "r²SCAN+rVV10": [-2.59, 0.81, 5.6, 6.9, 7.8], "optB88-vdW": [-2.11, 0.76, 6.1, 7.3, 8.2], "RPBE": [-0.92, 7.7, 8.7, 9.3], "bonds_at_the_saddle": "C–H 1.48 Å", "log10_prefactor": 14.0}, {"step": "Rh(EtCp)(chd)* → Rh(EtCp)(chd)(g)", "rev-vdW-DF2": [1.5, 1.5, 1.8, 4.5, 6.4], "r²SCAN+rVV10": [1.91, 1.91, -2.6, 0.9, 3.3], "optB88-vdW": [1.52, 1.52, 1.6, 4.4, 6.3], "RPBE": [-0.54, 0.0, 13.0, 13.1, 13.1], "log10_prefactor": 17.7}], "chd*": [{"step": "chd* → cyclo[CH2CHCHCHCHCH]* + H*", "values": "as above"}, {"step": "chd* → chd(g)", "rev-vdW-DF2": [2.4, 2.4, -7.2, -2.7, 0.4], "r²SCAN+rVV10": [2.81, 2.81, -11.5, -6.3, -2.7], "optB88-vdW": [2.3, 2.3, -6.1, -1.9, 1.1], "RPBE": [0.7, 0.7, 11.0, 12.2, 13.1], "log10_prefactor": 18.4}], "(EtCp)*": [{"step": "(EtCp)* → cyclo[C(CHCH3)CHCHCHCH]* + H*", "rev-vdW-DF2": [-0.46, 0.34, 10.3, 10.8, 11.2], "r²SCAN+rVV10": [-0.56, 0.31, 10.7, 11.1, 11.4], "optB88-vdW": [-0.39, 0.43, 9.4, 10.1, 10.5], "RPBE": [-0.27, 0.48, 8.9, 9.7, 10.2], "bonds_at_the_saddle": "C–H 1.42 Å", "log10_prefactor": 13.8}]}, "the_precursor_alone": {"about": "One dose and purge of the precursor on the clean face at 400 °C, in rev-vdW-DF2's simulation.", "gases_given_off_less_taken_up_per_nm2": {"H2(g)": 8.4, "Rh(EtCp)(chd)(g)": -1.6, "C6H6(g)": 0.23, "chd(g)": 0.022}, "left_on_each_nm2": {"CCHCHC(C)CHC*": 2.4, "CCHCHC*": 0.47}, "one_of_its_routes": "Rh(EtCp)(chd)(g) → Rh(s) + C6H6(g) + CCHCHC(C)CHC* + 4 H2(g)", "steps": [{"step": "Rh(EtCp)(chd)(g) → Rh(EtCp)(chd)*", "values": "as above"}, {"step": "Rh(EtCp)(chd)* → Rh(cyclo[C(CHCH3)CHCHCHCH])(chd)* + H*", "values": "as above"}, {"step": "Rh(cyclo[C(CHCH3)CHCHCHCH])(chd)* → Rh(chd)* + cyclo[C(CHCH3)CHCHCHCH]*", "values": "as above"}, {"step": "Rh(chd)* → Rh(cyclo[CH2CHCHCHCHCH])* + H*", "values": "as above"}, {"step": "Rh(cyclo[CH2CHCHCHCHCH])* → Rh* + cyclo[CH2CHCHCHCHCH]*", "values": "as above"}, {"step": "cyclo[C(CHCH3)CHCHCHCH]* → cyclo[C(CHCH2)CHCHCHCH]* + H*", "values": "as above"}, {"step": "cyclo[C(CHCH2)CHCHCHCH]* → cyclo[C(CHCH)CHCHCHCH]* + H*", "values": "as above"}, {"step": "cyclo[C(CHCH)CHCHCHCH]* → cyclo[C(CHC)CHCHCHCH]* + H*", "values": "as above"}, {"step": "cyclo[C(CHC)CHCHCHCH]* → CHCHCHC(CH)CHC*", "values": "as above"}, {"step": "CHCHCHC(CH)CHC* → CCHCHC(CH)CHC* + H*", "values": "as above"}, {"step": "cyclo[CH2CHCHCHCHCH]* → C6H6* + H*", "values": "as above"}, {"step": "CCHCHC(CH)CHC* → CCHCHC(C)CHC* + H*", "values": "as above"}, {"step": "C6H6* → C6H6(g)", "values": "as above"}, {"step": "2 H* → H2*, with no saddle by assumption", "times": "4", "values": "as above"}, {"step": "H2* → H2(g)", "times": "4", "values": "as above"}, {"step": "Rh* → Rh(s)", "values": "as above"}]}, "by_thermodynamics": {"about": "Each reactant's most favourable overall reaction by itself or with the film, whatever its rate, among the calculated solids and this network's gases, by rev-vdW-DF2's free energy at 300 °C.", "Rh(EtCp)(chd)": {"reaction": "Rh(EtCp)(chd)(g) → Rh(s) + 35/4 C(s) + 17/4 CH4(g)", "electronic energy, and free energy at 200, 300 and 400 °C with each gas at 1 bar, in eV": {"rev-vdW-DF2": [-5.1, -7.24, -7.64, -8.02], "r²SCAN+rVV10": [-5.25, -7.4, -7.79, -8.17], "optB88-vdW": [-5.29, -7.44, -7.83, -8.21], "RPBE": [-4.25, -6.39, -6.79, -7.17]}, "agreement": "The functionals agree on the sign at 300 °C, where they differ by up to 1.04 eV, or 14% of its mean size."}, "chd": {"reaction": "chd(g) → 4 C(s) + 2 CH4(g)", "electronic energy, and free energy at 200, 300 and 400 °C with each gas at 1 bar, in eV": {"rev-vdW-DF2": [-2.61, -3.19, -3.29, -3.38], "r²SCAN+rVV10": [-2.76, -3.33, -3.44, -3.53], "optB88-vdW": [-2.65, -3.22, -3.32, -3.42], "RPBE": [-2.14, -2.71, -2.81, -2.91]}, "agreement": "The functionals agree on the sign at 300 °C, where they differ by up to 0.63 eV, or 20% of its mean size."}}, "decomposition_in_the_gas": {"method": "Single points in Gaussian bases in our DFT code, on PBE0-D3(BJ) structures, for the single steps that a search with the learned potential OrbMol-v2 found likeliest. Saddles have transition-state theory's rates, and bonds that break without one a ceiling, from rejoining at every collision. The rates are for 10 Pa of the vapour in 100 Pa of N2, and are forward ones alone, so less is lost where the products rejoin. Surfaces, chains and routes of several steps aren't counted, and can be far faster. Against 5 measured rates of silanes' and aluminium alkyls' eliminations at high pressure, the rates were off by a mean factor of 18.1 in ωB97M-V, 19.8 in PBE0-D3(BJ) and 86.0 in r²SCAN-D4. As free-energy barriers, in ωB97M-V, 8 differences between them of over 0.2 eV (0.68 on average) were 29% off, and 100% had the right sign. So ωB97M-V missed our pass mark (tenfold, with differences under 50% off and 85% right in sign). No transition metal's rate was checked, nor the slowing at low pressure. These rates aren't in the simulation.", "Rh(EtCp)(chd)": {"fastest_at_400_°C": "Rh(EtCp)(chd) → Rh(EtCp) + chd", "doubts": ["A cyclic diene can pass its hydrogens to the metal and on to another ligand, or lose them as H2, in several steps, which the total lacks.", "Some of these results are doubtful; see the notes after them."], "log10 of a ceiling on the calculated channels' forward rate per second at 200, 300 and 400 °C": {"ωB97M-V": [-13.1, -7.1, -2.9], "PBE0-D3(BJ)": [-15.3, -8.9, -4.4], "r²SCAN-D4": [-17.5, -10.7, -6.0], "ωB97M(2)": [-20.3, -13.0, -7.9], "CCSD(T)": [-18.8, -11.8, -6.9]}, "notes_on_the_results": {"doubts": ["The fastest channel, Rh(EtCp)(chd) → Rh(EtCp) + chd, needs a change of spin, so its real rate may be lower by many powers of ten.", "ωB97M-V's energy of Rh(EtCp)(chd) → Rh(EtCp) + chd is 52 kJ/mol below CCSD(T)'s 373 (both electronic), so the main value is unsure."]}}, "chd": {"fastest_at_400_°C": "chd → cyclo[CH2CHCHCHCHCH] + H", "doubts": ["A molecule with a ring or a multiple bond often falls apart fastest by a shift of hydrogen, a retro-ene step or its ring's opening, which the total lacks."], "log10 of a ceiling on the calculated channels' forward rate per second at 200, 300 and 400 °C": {"ωB97M-V": [-17.9, -11.9, -7.6], "PBE0-D3(BJ)": [-15.8, -10.2, -6.2], "r²SCAN-D4": [-14.8, -9.3, -5.4], "ωB97M(2)": [-18.4, -12.3, -7.9], "CCSD(T)": [-18.5, -12.3, -8.0]}}}}, "simulated_growth": {"about": "Simulated every 25 °C. Growth is the metal's atoms a nm² in the last cycle, and counts from 0.15. It's unlimited, as in chemical vapour deposition, if it's over 30 or if a dose of the precursor by itself still deposits over a quarter as much after 200 to 1,900 s of it, on the shared steps, which lack any traps or routes that this cycle's add. That deposit may then still be changing, by tenfold or more. What one reactant deposits otherwise is named at about that share, and etching is a net loss of the metal. Such rates assume an endless supply of gas. Self-limited growth needn't be saturated, since the cycle may clear the residues that stop a reactant by itself. A window is where growth is self-limited, the metal's share of the deposit is within 9 at.% of the film's, the precursor doesn't go on depositing with its residues, and no foreign solid is named. One is named only if it's favoured at the end of every dose (in unlimited growth, of the precursor's), among the elements and the incomplete set of compounds, nearly all binary, that were calculated. The face also has to hold over one atom a nm² of each of its foreign elements, even if only in whole ligands, so a solid may be favoured within a window too. Of several, the one that gains most for each of its atoms is named, though another may be more stable. All four functionals put every checked deposition from a halide, a carbonyl or RuO4 too far uphill, by about half of its enthalpy's mean size, so a lack of growth, or etching, may be false even where they agree.", "doubt": "The precursor's carbon has no sink in the model's main runs, so any that stays shuts the face, and limits the growth by assumption. A lack of deposition by the precursor alone, or a window's upper end, is therefore no sign that it's stable. In the other limit, if its carbon can also become graphite with no barrier, which may be too easy, the precursor alone first goes on depositing at 325 °C in rev-vdW-DF2. Only bare C atoms and chains become graphite, so any other fragments can jam the face, and delay that by over 100 K.", "rev-vdW-DF2": {"outcomes": {"50 °C": "no growth of Rh", "75 to 650 °C": "no growth of Rh, with solid C favoured"}, "°C": [100, 150, 200, 250, 300, 350, 400], "Rh in a cycle": [0, 0, 0, 0, 0, 0, 0], "Rh from the precursor alone, with no sink for its carbon": [0, 0, 0, 0, 0, 0, 0], "Rh from the precursor alone, if its residues can form solids, and its carbon graphite, with no barrier": [0, 0, 0, 0.007, 0, 3.3, 6.0], "C left in broken ligands by its first dose": [18, 18, 19, 19, 19, 19, 19], "at_400_°C_where_the_cycles_give_no_growth": {"left_on_each_nm2": {"CCHCHC(C)CHC*": 2.3, "CCHCHC*": 0.73}, "most_limiting_step": "C2H2* → C2H2(g), in the dose and purge of chd. Its barrier on the bare face is 2.86 eV. Made ten times faster both ways, it raises the growth a few cycles later from 0.00039 to 0.0027, the most of 26 tried that pile up no residue. Over the last 20 of 200 more cycles the mean growth is 0.0048 with that haste, and 0.00038 without."}}, "r²SCAN+rVV10": {"outcomes": {"50 to 100 °C": "no growth of Rh", "125 to 650 °C": "no growth of Rh, with solid C favoured"}, "°C": [100, 150, 200, 250, 300, 350, 400], "Rh in a cycle": [0, 0, 0, 0.013, 0, 0, 0], "Rh from the precursor alone, with no sink for its carbon": [0, 0, 0, 0, 0, 0, 0], "Rh from the precursor alone, if its residues can form solids, and its carbon graphite, with no barrier": [0, 0, 0, 0, 0.017, 3.3, 3.7], "still_changing_in_the_last_cycle": "275 °C", "C left in broken ligands by its first dose": [19, 20, 20, 20, 20, 20, 20], "at_400_°C_where_the_cycles_give_no_growth": {"left_on_each_nm2": {"CCHCHC(C)CHC*": 1.8, "CCHCHC*": 1.7}, "most_limiting_step": "None was confirmed. Making H2* → H2(g) ten times faster both ways raises the growth a few cycles later from 2.2e-07 to 1.8e-06, the most of 37 tried that pile up no residue, but that gain fades. Over the last 20 of 200 more cycles the mean growth is 3.5e-06 with that haste, and 3e-06 without. No other step was followed so long."}}, "optB88-vdW": {"outcomes": {"50 °C": "no growth of Rh", "75 to 575 °C": "no growth of Rh, with solid C favoured", "600 to 650 °C": "unlimited growth, with solid C favoured"}, "°C": [100, 150, 200, 250, 300, 350, 400], "Rh in a cycle": [0, 0, 0, 0.073, 0, 0.01, 0], "Rh from the precursor alone, with no sink for its carbon": [0, 0, 0, 0, 0, 0, 0], "Rh from the precursor alone, if its residues can form solids, and its carbon graphite, with no barrier": [0, 0, 0, 0, 0, 3.4, 5.8], "where_the_layer_swings_from_cycle_to_cycle_so_that_the_last_ones'_mean_is_given": "300 to 325 °C", "C left in broken ligands by its first dose": [18, 18, 18, 18, 18, 18, 18], "at_400_°C_where_the_cycles_give_no_growth": {"left_on_each_nm2": {"CCHCHC(C)CHC*": 2.6, "CCHCHC*": 0.25}, "most_limiting_step": "C2H2* → C2H2(g), in the dose and purge of chd. Its barrier on the bare face is 2.71 eV. Made ten times faster both ways, it raises the growth a few cycles later from 0.0039 to 0.026, the most of 24 tried that pile up no residue. Over the last 20 of 200 more cycles the mean growth is 0.028 with that haste, and 0.0039 without."}}, "RPBE": {"outcomes": {"50 to 250 °C": "no growth of Rh", "275 to 650 °C": "no growth of Rh, with solid C favoured"}, "°C": [100, 150, 200, 250, 300, 350, 400], "Rh in a cycle": [0, 0, 0, 0, 0, 0, 0], "Rh from the precursor alone, with no sink for its carbon": [0, 0, 0, 0, 0, 0, 0], "Rh from the precursor alone, if its residues can form solids, and its carbon graphite, with no barrier": [0, 0, 0, 0, 0, 0, 0], "C left in broken ligands by its first dose": [0, 0, 0, 0, 0, 0, 0], "at_400_°C_where_the_cycles_give_no_growth": {"left_on_each_nm2": {"C*": 1.2}, "most_limiting_step": "The face is still slowly filling with C, of which the doses remove less than they bring."}}, "rev-vdW-DF2, if every adsorbate crowds every other": {"50 to 650 °C": "no growth of Rh, with solid C favoured"}}, "one_simulated_cycle": {"about": "Cycle 100 of rev-vdW-DF2's simulation at 400 °C, on each nm². Only the largest amounts are given.", "doses": [{"dose": "Rh(EtCp)(chd)", "gases_given_off_less_taken_up": {"H2(g)": 0.023}, "left_after_its_purge": {"CCHCHC(C)CHC*": 2.4, "CCHCHC*": 0.57}}, {"dose": "chd", "gases_given_off_less_taken_up": {"C6H6(g)": 300, "chd(g)": -300, "H2(g)": 300}, "left_after_its_purge": {"CCHCHC(C)CHC*": 2.3, "CCHCHC*": 0.73}}]}, "simulated_window_up_to_400_°C": {"rev-vdW-DF2": "none", "r²SCAN+rVV10": "none", "optB88-vdW": "none", "RPBE": "none", "agreement": "No functional has one.", "rev-vdW-DF2, if every adsorbate crowds every other": "none"}}